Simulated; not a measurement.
{"formula": "TaReSi", "space_group": "Ima2", "property": "electric field gradients and quadrupole couplings", "method": {"name": "r²SCAN", "program": "dft", "known_error": "In our tests on 74 crystals, 83 quadrupole couplings of various elements lay typically 10% from the measured ones, and within 25% four times in five, though small ones can be far off."}, "notes": ["The gradients are for atoms at rest. Vzz is the tensor's principal value of largest size. A coupling is the size of eQVzz/h, for the isotope's tabulated quadrupole moment Q (Stone, IAEA, INDC(NDS)-0833, 2021). A site's number counts its element's sites in the structure's order. The gradients are calculated with harder PAW data than usual, which can change the gradients at elements other than Re by about a tenth.", "Spin–orbit coupling is left out, which can move the gradients at and beside Ta and Re. In our tests it moved some heavy elements' by next to nothing, and Bi's in Bi₂Se₃ by over half."], "caution": "Some of these results are doubtful; see the notes after them.", "structure": {"cell": {"a": 6.974, "b": 11.51, "c": 6.672}, "sites": [["Ta", "4b", 0.25, 0.0031, 0], ["Ta", "4b", 0.25, 0.2143, 0.3782], ["Ta", "4b", 0.25, 0.6957, 0.8836], ["Re", "4a", 0, 0, 0.3375], ["Re", "8c", 0.0334, 0.6269, 0.2151], ["Si", "4b", 0.25, 0.0259, 0.6011], ["Si", "8c", 0.0044, 0.6676, 0.5864]], "relaxed_in": "r²SCAN", "starting_structure": "a calculated one from the Materials Project"}, "values": {"sites": {"Ta1": {"Vzz_1e21_V_per_m2": 13.2, "asymmetry": 0.91, "isotope": "181Ta", "quadrupole_coupling_size_MHz": 1016, "highest_NQR_line_MHz": 198}, "Ta2": {"Vzz_1e21_V_per_m2": 11.8, "asymmetry": 0.03, "isotope": "181Ta", "quadrupole_coupling_size_MHz": 907, "highest_NQR_line_MHz": 194}, "Ta3": {"Vzz_1e21_V_per_m2": 19.3, "asymmetry": 0.9, "isotope": "181Ta", "quadrupole_coupling_size_MHz": 1480, "highest_NQR_line_MHz": 290}, "Re1": {"Vzz_1e21_V_per_m2": 29.0, "asymmetry": 0.23, "Vzz_axis": "at 45° to its shortest bond (to Si)", "isotope": "187Re", "quadrupole_coupling_size_MHz": 1359, "highest_NQR_line_MHz": 404}, "Re2": {"Vzz_1e21_V_per_m2": 7.26, "asymmetry": 0.59, "Vzz_axis": "at 83° to its shortest bond (to Si)", "isotope": "187Re", "quadrupole_coupling_size_MHz": 341, "highest_NQR_line_MHz": 96.5}, "Si1": {"Vzz_1e21_V_per_m2": -2.35, "asymmetry": 0.84}, "Si2": {"Vzz_1e21_V_per_m2": 0.98, "asymmetry": 0.36}}}, "ground_state": {"method": "r²SCAN", "program": "dft", "energy_above_hull_meV_per_atom": 0, "magnetic_order": "none"}, "notes_on_the_results": {"notes": ["By Löwdin's projections, Re1's d orbitals hold 6.17 electrons, and dxy + dx²−y² − (dxz + dyz)/2 − dz² is +0.11, with z along the axis of Vzz; Re2's d orbitals hold 6.22 electrons, and dxy + dx²−y² − (dxz + dyz)/2 − dz² is +0.07, with z along the axis of Vzz. These counts move charge from anions to cations, so they compare only between sites with like neighbours, and to about 0.03 electron. A positive imbalance makes Vzz more positive, but uneven p orbitals, which aren't counted, often outweigh it.", "At Ta1, Ta2, Ta3, Si1 and Si2, a coarser mesh of k-points may change the gradient by up to a quarter, or by 0.04 × 10²¹ V/m² where it is small.", "Where the asymmetry is near 1, Vzz's sign and axis say little.", "The remaining notes are on the crystal's structure and ground state.", "Spin–orbit coupling takes the ground state's density of states at the Fermi level from 0.27 to 0.33 per eV per atom."]}, "run_times": {"this_property": ["r²SCAN single point with electric field gradients, 2 runs (18 atoms, 800 eV cutoff): 1.8 min (300 k-points) and 2.6 min (720 k-points) on 16 vCPUs (AMD EPYC).", "r²SCAN single point (18 atoms, 300 k-points): 30 s on 16 vCPUs (AMD EPYC).", "Together these used 78 vCPU-minutes."]}}